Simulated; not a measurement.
{"formula": "Rb2Tl3NpS6", "space_group": "C2/m", "property": "band gap", "method": {"name": "HSE06, without phonons or spin–orbit coupling, but for the values that name the coupling", "program": "dft", "known_error": "In our three tests on gaps that end in an empty f level, HSE06 without spin–orbit coupling lay 0 to 1.1 eV above the measured optical gap."}, "notes": ["The change that spin–orbit coupling makes to the gap is from HSE06 made self-consistent with it.", "Coordinates of k are in the reciprocal axes of the conventional cell."], "values": {"band_gap_eV": 1.74, "gap_type": "indirect", "valence_top_at": "Γ", "conduction_bottom_at": "zone-boundary point k = (0, 0, 0.5)", "least_direct_gap_eV": 1.78, "least_direct_gap_at": "zone-boundary point k = (0, 0, 0.5)", "band_gap_with_spin_orbit_eV": 1.33, "least_direct_gap_with_spin_orbit_eV": 1.41}, "structure": {"cell": {"a": 7.81, "b": 13.528, "c": 7.187, "beta": 110.64}, "sites": [["Rb", "4g", 0, 0.1676, 0], ["Tl", "2c", 0, 0, 0.5], ["Tl", "4h", 0, 0.3413, 0.5], ["Np", "2b", 0, 0.5, 0], ["S", "4i", 0.3107, 0, 0.2269], ["S", "8j", 0.2027, 0.3714, 0.2135]], "relaxed_in": "r²SCAN+rVV10", "starting_structure": "a calculated one from the Alexandria database"}, "ground_state": {"method": "r²SCAN+rVV10", "program": "dft", "energy_above_hull_meV_per_atom": 144, "band_gap_eV": 0.74, "band_gap_with_spin_orbit_eV": 0.54, "magnetic_order": "none"}, "notes_on_the_results": {"notes": ["The coupling changes the ground state's gap by at most a third, and on average narrows its direct gaps by under a third of the least one, so the bands are taken not to be inverted by it."]}, "run_times": {"this_property": ["HSE06 single point with band energies, 3 runs (12 atoms): from 1.9 min (12 k-points, bands at 5 k-points) to 3.7 min (40 k-points, bands at 4 k-points) on 16 vCPUs (Intel Xeon), summing to 7.6 min.", "HSE06+SOC single point with band energies (12 atoms, 3×3×3 k-mesh, bands at 3 k-points): 7.5 min on 32 vCPUs (Intel Xeon).", "Together these used 6.0 vCPU-hours."]}}